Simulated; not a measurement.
{"formula": "Ba6Sb3As", "space_group": "P2_1/c", "property": "orbital make-up of the electronic states", "method": {"name": "r²SCAN+rVV10, with Löwdin's projections of the states", "program": "our DFT code", "known_error": "In our tests on 61 crystals, our DFT code and VASP agreed within 0.05 eV on a centre and 1 point on a share nine times in ten, but another choice of orbitals often changes a share by 10 to 60% of itself, and typically moves a centre by 0.1 eV, or by 0.3 for an early metal's d and 0.7 for a metal's p."}, "notes": ["Our DFT code projects the states on free atoms' orbitals, made orthogonal by Löwdin's method, and our own script averages over energy, so counts and shares are approximate.", "A shell's centre is the mean energy of the middle 80% of its filled states, over all its element's atoms, and its marks are the means around their 10% and 90% points. Its count includes its share of the bonds, so a formally empty shell has one too.", "Energies are from the valence-band top, and states are counted down to −17 eV. A shell may have gaps between its marks, so its centre is a mean and needn't be a level. Weight in a distant band can pull a mark far out, and the centre too.", "The shares of the highest filled and the lowest empty state are means over any states that are degenerate with them. Those within 0.3 eV can differ, since a flatter band nearby can outweigh that state.", "The rest of the states lies in shells that aren't named, such as most elements' outer s, or in no orbital, as between the atoms. At the lowest empty state it is so large that the named shells are a poor description. Most metals' empty p shells aren't projected on, so their neighbours' counts and shares take in part of that weight.", "The empty d shell of Ba is projected on for the shares, and not for the counts.", "The d shell of Ba is wide enough to take in part of the neighbours' states, so its weight in the filled states can be too high.", "These states are calculated without spin–orbit coupling, which would split Ba 5p and Sb 5p.", "The remaining notes are on the crystal's structure and ground state.", "Without spin–orbit coupling, a narrow gap in r²SCAN+rVV10 of a compound of Sb, Te, Hg or Tl can be too wide as well as too narrow."], "structure": {"cell": {"a": 8.447, "b": 9.091, "c": 14.573, "beta": 125.28}, "sites": [["Ba", "4e", 0.1226, 0.1811, 0.431], ["Ba", "4e", 0.2501, 0.6938, 0.427], ["Ba", "4e", 0.4059, 0.0765, 0.2571], ["Sb", "2a", 0, 0, 0], ["Sb", "4e", 0.2208, 0.081, 0.749], ["As", "2d", 0.5, 0, 0.5]], "relaxed_in": "r²SCAN+rVV10", "starting_structure": "a calculated one from the Alexandria database"}, "values": {"filled_shells": {"Ba 5p": {"electrons_per_atom": 6.0, "centre_eV": -13.23, "lower_mark_eV": -13.5, "upper_mark_eV": -13.0}, "Sb 5s": {"electrons_per_atom": 1.8, "centre_eV": -7.45, "lower_mark_eV": -7.8, "upper_mark_eV": -7.3}, "Sb 5p": {"electrons_per_atom": 4.9, "centre_eV": -0.63, "lower_mark_eV": -1.4, "upper_mark_eV": -0.1}, "As 4s": {"electrons_per_atom": 1.8, "centre_eV": -8.67, "lower_mark_eV": -10.1, "upper_mark_eV": -8.5}, "As 4p": {"electrons_per_atom": 5.0, "centre_eV": -0.76, "lower_mark_eV": -1.7, "upper_mark_eV": -0.2}}, "shares_within_0.3_eV_of_the_valence_band_top_percent": {"Sb 5p": 58, "Ba 5d": 24, "As 4p": 14, "the rest": 4}, "shares_within_0.3_eV_of_the_conduction_band_bottom_percent": {"Ba 5d": 52, "Sb 5p": 9, "Sb 5s": 6, "As 4s": 1, "As 4p": 1, "the rest": 31}, "shares_of_the_highest_filled_state_percent": {"Sb 5p": 61, "Ba 5d": 21, "As 4p": 12, "the rest": 6}, "shares_of_the_lowest_empty_state_percent": {"Ba 5d": 36, "Sb 5s": 11, "Sb 5p": 5, "As 4s": 2, "the rest": 46}}, "ground_state": {"method": "r²SCAN+rVV10", "program": "our DFT code", "energy_above_hull_meV_per_atom": 67, "magnetic_order": "none"}, "notes_on_the_results": {"notes": ["The highest energy at which Ba 5p holds most of the states is −12.97 eV, and the next band begins 4.20 eV above that."]}, "run_times": {"this_property": ["Our DFT code, r²SCAN+rVV10 single point with density of states, 2 runs (20 atoms, 3×3×3 k-mesh, 210-point k-mesh for the density of states): 85 s to 2.6 min each on 16 vCPUs (AMD EPYC).", "Of these, the runs added for the analysis of the shells (methods run: r²SCAN+rVV10) used 23 vCPU-minutes.", "Of these, the runs added for the analysis of the band edges (methods run: r²SCAN+rVV10) used 41 vCPU-minutes.", "A calculation may also rest on runs that weren't added for it."]}}